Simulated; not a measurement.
{"material": "amorphous Si₀.₇Hf₀.₃O₁.₂₂N₀.₅₂ on Si", "family": "amorphous insulators on silicon, germanium and other cubic channels", "design": {"channel": "Si", "host": "Si", "guest": "Hf", "share": 0.3, "nitrogen": 0.3}, "what": "one periodic stack of amorphous Si₀.₇Hf₀.₃O₁.₂₂N₀.₅₂ and Si(001), with two interfaces", "formula": "Hf14N28O68Si121", "method": "A stack is periodic, with two abrupt interfaces on Si(001), and has no native oxide, interlayer, hydrogen or fixed charge. The insulator has just enough extra anions to take the electrons of the faces' cut bonds. The insulator was melted and quenched between the faces by the learned potential PET-MAD, with every mass set to 25 u, under restraints that keep the channel whole, its back bonds free of anions, the anions apart and the film unpolarised. Then r²SCAN relaxed it for up to about eight steps at one k-point, with the channel's inner planes held, and lined up the two sides by the potentials at their atoms. The insulator's edges are medians over 6 cells of the glass alone, which PET-MAD quenched and r²SCAN relaxed. They are from PBE0 with 1/ε∞ of exact exchange, in one snapshot of PET-MAD's zero-point and 300 K vibrations. The channel's edges are HSE06's at r²SCAN's lattice, with the valence edge raised as spin–orbit coupling raises r²SCAN's. The code is our DFT code, but for the channel's lattice and spin–orbit shift and the glass's ε∞, which are VASP's.", "check_against_measurements": {"summary": "This method failed its check, against internal photoemission from one group on 12 channels and photoemission from seven groups on silicon. Between channels, a change in the insulator's conduction edge over the channel's valence edge was 0.68 eV off (root mean square), where 0.5 was allowed and predicting no change gives 0.70. A change of insulator was 0.69 eV off for electrons, against 0.64, and 0.87 for holes, against 0.92. Without silica, both were about twice as far off as predicting no change. Against internal photoemission, the conduction edges of insulators other than silica lay 0.5 eV too low on silicon, on average, and 0.5 eV too high on germanium. Barriers for holes were 0.7 eV too high on average, and Al₂O₃'s and HfO₂'s on silicon 0.9 to 2.3 eV too high. Nine of the alloy channels weren't compared, SiGe among them. The channel's gap, which the barrier for electrons subtracts, is unchecked, as are the density, the permittivity and the bonds.", "properties": {}}, "caveats": ["The potential feels no long-range field, and it sets where the ions near the interface end up, and so the interface's dipole. Melting eight pairs again in r²SCAN moved their mean barriers by up to 0.7 eV, and the standard errors leave that out.", "A stack has a gap if r²SCAN gives it over 0.3 eV at its one k-point. The others are averaged in, and the mean is unsound if they are the majority.", "By our own rule, a cell is partly crystallised if its cations' strongest Bragg peak is over half a perfect crystal's. Glassy ones have 0.15 to 0.4 of it, and some lie between.", "The hybrid's gaps of these glasses can miss those of real films by about 2 eV either way. Silica's is 9.9 eV against a measured 8.9 (Afanas'ev and Stesmans, 2000)."], "against_photoemission": "This very pair wasn't compared. In the check's Si₀.₅₇Hf₀.₄₃O₁.₂₆N₀.₄₉ on Si, the insulator's conduction edge over the channel's valence edge is 0.38 eV above one group's measured value, and the barrier for holes is 0.60 eV above one group's measured value. Nitrogen moves the valence edge, and this design may miss by another amount.", "this_stack": {"electron_barrier_ev": 1.517, "hole_barrier_ev": 3.587, "r2scan_gap_at_one_k_point_ev": 0.496}, "mean_of_all_stacks": {"electron_barrier_ev": 1.901, "hole_barrier_ev": 3.204, "percent_with_a_gap": 60.0}, "partly_crystallised": false, "strongest_bragg_peak_of_the_cations": 0.25, "mean_atom_of_the_channel_faces": {"bonds_to_insulator_anions": 1.938, "bonds_to_insulator_cations": 0.0, "bonds_along_the_face": 0.125, "share_with_under_four_bonds": 0.0}, "largest_force_left_ev_angstrom": 0.118, "quench_ps": 13.8, "structure_from_learned_potential": {"lattice_angstrom": [[10.88, 0.0, 0.0], [0.0, 10.88, 0.0], [0.0, 0.0, 32.692]], "sites_fractional": [["Si", 0.0284, 0.0328, 0.4226], ["Si", 0.2422, 0.2528, 0.416], ["Si", 0.9799, 0.4705, 0.406], ["Si", 0.3067, 0.8017, 0.4166], ["Si", 0.4588, 0.9657, 0.4138], ["Si", 0.7798, 0.2606, 0.4123], ["Si", 0.4533, 0.4786, 0.419], ["Si", 0.7501, 0.74, 0.4092], ["Si", 0.127, 0.3676, 0.369], ["Si", 0.3717, 0.1252, 0.3751], ["Si", 0.128, 0.8788, 0.3797], ["Si", 0.3734, 0.6326, 0.3753], ["Si", 0.6201, 0.3768, 0.3792], ["Si", 0.8839, 0.1158, 0.3728], ["Si", 0.6166, 0.8723, 0.374], ["Si", 0.8703, 0.6153, 0.368], ["Si", 0.9978, 0.2449, 0.3304], ["Si", 0.2477, 0.9984, 0.3337], ["Si", 0.005, 0.7517, 0.3345], ["Si", 0.2502, 0.5047, 0.3327], ["Si", 0.5013, 0.2497, 0.3347], ["Si", 0.7477, 0.9976, 0.3336], ["Si", 0.4985, 0.7479, 0.3317], ["Si", 0.7394, 0.4918, 0.3316], ["Si", 0.125, 0.125, 0.2912], ["Si", 0.375, 0.375, 0.2912], ["Si", 0.125, 0.625, 0.2912], ["Si", 0.375, 0.875, 0.2912], ["Si", 0.625, 0.125, 0.2912], ["Si", 0.875, 0.375, 0.2912], ["Si", 0.625, 0.625, 0.2912], ["Si", 0.875, 0.875, 0.2912], ["Si", 0.0, 0.0, 0.2496], ["Si", 0.25, 0.25, 0.2496], ["Si", 0.0, 0.5, 0.2496], ["Si", 0.25, 0.75, 0.2496], ["Si", 0.5, 0.0, 0.2496], ["Si", 0.75, 0.25, 0.2496], ["Si", 0.5, 0.5, 0.2496], ["Si", 0.75, 0.75, 0.2496], ["Si", 0.125, 0.375, 0.208], ["Si", 0.375, 0.125, 0.208], ["Si", 0.125, 0.875, 0.208], ["Si", 0.375, 0.625, 0.208], ["Si", 0.625, 0.375, 0.208], ["Si", 0.875, 0.125, 0.208], ["Si", 0.625, 0.875, 0.208], ["Si", 0.875, 0.625, 0.208], ["Si", 0.0, 0.25, 0.1664], ["Si", 0.25, 0.0, 0.1664], ["Si", 0.0, 0.75, 0.1664], ["Si", 0.25, 0.5, 0.1664], ["Si", 0.5, 0.25, 0.1664], ["Si", 0.75, 0.0, 0.1664], ["Si", 0.5, 0.75, 0.1664], ["Si", 0.75, 0.5, 0.1664], ["Si", 0.125, 0.125, 0.1248], ["Si", 0.375, 0.375, 0.1248], ["Si", 0.125, 0.625, 0.1248], ["Si", 0.375, 0.875, 0.1248], ["Si", 0.625, 0.125, 0.1248], ["Si", 0.875, 0.375, 0.1248], ["Si", 0.625, 0.625, 0.1248], ["Si", 0.875, 0.875, 0.1248], ["Si", 0.0053, 0.001, 0.0839], ["Si", 0.249, 0.2501, 0.0809], ["Si", 0.0005, 0.5016, 0.0816], ["Si", 0.2555, 0.7422, 0.0841], ["Si", 0.51, 0.9978, 0.081], ["Si", 0.7506, 0.2437, 0.0814], ["Si", 0.5051, 0.4957, 0.0821], ["Si", 0.7463, 0.746, 0.0842], ["Si", 0.1274, 0.3818, 0.0374], ["Si", 0.3821, 0.1243, 0.0404], ["Si", 0.135, 0.8739, 0.0453], ["Si", 0.3795, 0.6194, 0.0406], ["Si", 0.6232, 0.366, 0.0385], ["Si", 0.8846, 0.1213, 0.0399], ["Si", 0.6385, 0.867, 0.0379], ["Si", 0.8603, 0.6191, 0.0415], ["Si", 0.9826, 0.272, 0.9977], ["Si", 0.2835, 0.9706, 0.0025], ["Si", 0.987, 0.7633, 0.01], ["Si", 0.2766, 0.4848, 0.9941], ["Si", 0.4773, 0.266, 0.9941], ["Si", 0.8026, 0.9618, 0.9982], ["Si", 0.4842, 0.7606, 0.9987], ["Si", 0.7638, 0.467, 0.9951], ["N", 0.5247, 0.2195, 0.9471], ["O", 0.2297, 0.8337, 0.5443], ["O", 0.7312, 0.6032, 0.5277], ["N", 0.9118, 0.7635, 0.6242], ["O", 0.1335, 0.1363, 0.418], ["O", 0.8494, 0.8398, 0.4252], ["Si", 0.7572, 0.7578, 0.6258], ["Hf", 0.3724, 0.9385, 0.5096], ["Si", 0.8641, 0.942, 0.7324], ["O", 0.6555, 0.6606, 0.8921], ["N", 0.9907, 0.998, 0.7626], ["O", 0.4032, 0.3401, 0.6936], ["N", 0.9796, 0.991, 0.4683], ["Si", 0.0995, 0.1107, 0.7544], ["O", 0.1029, 0.3994, 0.8051], ["O", 0.8725, 0.3674, 0.9826], ["O", 0.4345, 0.1441, 0.6255], ["Si", 0.1864, 0.7683, 0.8688], ["O", 0.5674, 0.2302, 0.8643], ["Hf", 0.6384, 0.2026, 0.502], ["N", 0.1327, 0.8886, 0.8351], ["N", 0.5807, 0.8427, 0.8328], ["Hf", 0.7642, 0.7591, 0.8562], ["O", 0.4793, 0.9522, 0.5577], ["N", 0.1066, 0.7727, 0.9157], ["Si", 0.4661, 0.8903, 0.867], ["N", 0.4492, 0.5971, 0.8013], ["O", 0.0018, 0.3027, 0.8668], ["Si", 0.6899, 0.7155, 0.4975], ["O", 0.0403, 0.2449, 0.7478], ["Si", 0.0325, 0.6392, 0.625], ["O", 0.2167, 0.0874, 0.7178], ["N", 0.2201, 0.1069, 0.7929], ["O", 0.0557, 0.2139, 0.9587], ["O", 0.8785, 0.1565, 0.6021], ["O", 0.6883, 0.5075, 0.954], ["Hf", 0.9104, 0.9771, 0.6015], ["N", 0.8662, 0.5852, 0.8423], ["Hf", 0.4758, 0.4313, 0.5243], ["N", 0.2324, 0.1985, 0.8993], ["O", 0.7004, 0.7835, 0.6731], ["N", 0.4558, 0.0932, 0.7283], ["Si", 0.8976, 0.1921, 0.8607], ["O", 0.2337, 0.2728, 0.4663], ["Si", 0.7813, 0.2596, 0.5846], ["O", 0.6207, 0.26, 0.7064], ["Si", 0.6403, 0.4833, 0.6152], ["N", 0.6673, 0.1624, 0.5647], ["O", 0.3716, 0.0037, 0.8496], ["O", 0.2401, 0.5575, 0.9508], ["Si", 0.5698, 0.518, 0.7842], ["O", 0.7017, 0.6238, 0.6144], ["N", 0.3261, 0.7794, 0.4689], ["N", 0.4517, 0.5333, 0.4687], ["O", 0.0024, 0.9169, 0.555], ["O", 0.9115, 0.4985, 0.4964], ["Si", 0.9003, 0.8628, 0.4724], ["O", 0.4627, 0.2441, 0.4945], ["O", 0.8818, 0.3681, 0.4239], ["Hf", 0.4197, 0.3121, 0.9032], ["Hf", 0.5666, 0.0354, 0.6003], ["O", 0.7227, 0.0268, 0.9633], ["Hf", 0.7201, 0.6574, 0.7239], ["O", 0.5384, 0.9581, 0.9038], ["N", 0.6539, 0.4177, 0.8133], ["N", 0.0027, 0.4984, 0.6399], ["Hf", 0.6411, 0.1027, 0.9176], ["O", 0.3165, 0.3451, 0.5384], ["O", 0.3684, 0.3702, 0.9771], ["Si", 0.3114, 0.2348, 0.5055], ["Si", 0.1093, 0.6287, 0.94], ["O", 0.0649, 0.4735, 0.7256], ["Si", 0.0009, 0.5524, 0.6881], ["Hf", 0.0248, 0.5038, 0.859], ["Si", 0.142, 0.1179, 0.9329], ["O", 0.5241, 0.6842, 0.9582], ["N", 0.1739, 0.6177, 0.8533], ["N", 0.0894, 0.9259, 0.6266], ["Hf", 0.1822, 0.2513, 0.8439], ["O", 0.9282, 0.9396, 0.6856], ["O", 0.3598, 0.3657, 0.4123], ["Si", 0.1159, 0.8518, 0.5805], ["O", 0.059, 0.6549, 0.9853], ["Hf", 0.3691, 0.173, 0.6787], ["Si", 0.7852, 0.4599, 0.5197], ["Si", 0.0221, 0.3896, 0.7635], ["Si", 0.0171, 0.5958, 0.4845], ["Si", 0.4187, 0.6709, 0.489], ["O", 0.8248, 0.8027, 0.742], ["N", 0.1279, 0.6928, 0.5873], ["O", 0.5639, 0.8053, 0.7312], ["O", 0.8736, 0.8713, 0.8204], ["Si", 0.5453, 0.3943, 0.6995], ["O", 0.6972, 0.6675, 0.4498], ["O", 0.8654, 0.8396, 0.8988], ["N", 0.3332, 0.9047, 0.7754], ["O", 0.8132, 0.1483, 0.8974], ["O", 0.8812, 0.4275, 0.7765], ["N", 0.4736, 0.4926, 0.9032], ["Si", 0.6237, 0.9018, 0.6971], ["O", 0.6117, 0.1813, 0.784], ["O", 0.8428, 0.3568, 0.5516], ["Hf", 0.3615, 0.5726, 0.8566], ["O", 0.8565, 0.57, 0.7037], ["O", 0.7272, 0.3613, 0.6169], ["Si", 0.2617, 0.9628, 0.819], ["N", 0.0718, 0.6988, 0.6778], ["O", 0.7329, 0.1804, 0.4512], ["O", 0.0587, 0.5488, 0.4396], ["N", 0.658, 0.383, 0.5033], ["O", 0.5491, 0.9601, 0.6599], ["O", 0.3584, 0.6282, 0.5355], ["O", 0.5694, 0.4711, 0.658], ["O", 0.7722, 0.8411, 0.501], ["O", 0.7982, 0.2354, 0.8267], ["Si", 0.216, 0.673, 0.5447], ["O", 0.7008, 0.6195, 0.7867], ["Si", 0.7902, 0.5022, 0.8079], ["Si", 0.6517, 0.2638, 0.8239], ["O", 0.2842, 0.0927, 0.5172], ["O", 0.7273, 0.8946, 0.6032], ["Si", 0.5844, 0.5826, 0.9266], ["O", 0.9756, 0.7368, 0.4842], ["N", 0.7123, 0.0145, 0.7234], ["O", 0.4807, 0.9944, 0.4633], ["O", 0.5434, 0.7464, 0.5049], ["O", 0.9911, 0.0923, 0.8381], ["O", 0.3824, 0.8667, 0.9866], ["Si", 0.9837, 0.8775, 0.9265], ["Hf", 0.4787, 0.782, 0.7872], ["N", 0.5815, 0.5034, 0.7335], ["N", 0.9236, 0.8718, 0.9768], ["N", 0.3521, 0.7743, 0.8669], ["O", 0.2309, 0.0385, 0.9624], ["Si", 0.3298, 0.0443, 0.7536], ["O", 0.0429, 0.0132, 0.916], ["O", 0.5467, 0.4773, 0.5774], ["Si", 0.0142, 0.8332, 0.6625], ["Si", 0.6106, 0.1379, 0.7367], ["Si", 0.9927, 0.9525, 0.8163], ["O", 0.0234, 0.5277, 0.9181], ["O", 0.1389, 0.5922, 0.5127], ["O", 0.3172, 0.3743, 0.8494]]}, "structure_after_r2scan": {"lattice_angstrom": [[10.88, 0.0, 0.0], [0.0, 10.88, 0.0], [0.0, 0.0, 32.692]], "sites_fractional": [["Si", 0.0276, 0.0387, 0.4248], ["Si", 0.244, 0.2559, 0.4184], ["Si", 0.9822, 0.4747, 0.4079], ["Si", 0.3064, 0.8066, 0.4183], ["Si", 0.4586, 0.9687, 0.4146], ["Si", 0.7829, 0.2661, 0.4147], ["Si", 0.4535, 0.4825, 0.4217], ["Si", 0.749, 0.7439, 0.4102], ["Si", 0.1277, 0.3707, 0.3707], ["Si", 0.3721, 0.1273, 0.3759], ["Si", 0.1284, 0.8793, 0.3796], ["Si", 0.3711, 0.635, 0.3763], ["Si", 0.6209, 0.3794, 0.3801], ["Si", 0.8823, 0.12, 0.3733], ["Si", 0.6156, 0.8748, 0.3749], ["Si", 0.8705, 0.6176, 0.3699], ["Si", 0.0002, 0.247, 0.3315], ["Si", 0.2484, 0.0004, 0.3342], ["Si", 0.0038, 0.7526, 0.335], ["Si", 0.2507, 0.5047, 0.3334], ["Si", 0.5022, 0.2511, 0.3356], ["Si", 0.7484, 0.9982, 0.3342], ["Si", 0.4984, 0.7487, 0.3324], ["Si", 0.7416, 0.4933, 0.3325], ["Si", 0.125, 0.125, 0.2912], ["Si", 0.375, 0.375, 0.2912], ["Si", 0.125, 0.625, 0.2912], ["Si", 0.375, 0.875, 0.2912], ["Si", 0.625, 0.125, 0.2912], ["Si", 0.875, 0.375, 0.2912], ["Si", 0.625, 0.625, 0.2912], ["Si", 0.875, 0.875, 0.2912], ["Si", 0.0, 0.0, 0.2496], ["Si", 0.25, 0.25, 0.2496], ["Si", 0.0, 0.5, 0.2496], ["Si", 0.25, 0.75, 0.2496], ["Si", 0.5, 0.0, 0.2496], ["Si", 0.75, 0.25, 0.2496], ["Si", 0.5, 0.5, 0.2496], ["Si", 0.75, 0.75, 0.2496], ["Si", 0.125, 0.375, 0.208], ["Si", 0.375, 0.125, 0.208], ["Si", 0.125, 0.875, 0.208], ["Si", 0.375, 0.625, 0.208], ["Si", 0.625, 0.375, 0.208], ["Si", 0.875, 0.125, 0.208], ["Si", 0.625, 0.875, 0.208], ["Si", 0.875, 0.625, 0.208], ["Si", 0.0, 0.25, 0.1664], ["Si", 0.25, 0.0, 0.1664], ["Si", 0.0, 0.75, 0.1664], ["Si", 0.25, 0.5, 0.1664], ["Si", 0.5, 0.25, 0.1664], ["Si", 0.75, 0.0, 0.1664], ["Si", 0.5, 0.75, 0.1664], ["Si", 0.75, 0.5, 0.1664], ["Si", 0.125, 0.125, 0.1248], ["Si", 0.375, 0.375, 0.1248], ["Si", 0.125, 0.625, 0.1248], ["Si", 0.375, 0.875, 0.1248], ["Si", 0.625, 0.125, 0.1248], ["Si", 0.875, 0.375, 0.1248], ["Si", 0.625, 0.625, 0.1248], ["Si", 0.875, 0.875, 0.1248], ["Si", 0.002, 0.0044, 0.0843], ["Si", 0.2474, 0.2524, 0.0815], ["Si", 0.9986, 0.5039, 0.0822], ["Si", 0.2527, 0.7449, 0.0846], ["Si", 0.5081, 0.0001, 0.0816], ["Si", 0.7483, 0.2463, 0.0818], ["Si", 0.5024, 0.4988, 0.0827], ["Si", 0.7441, 0.7484, 0.0846], ["Si", 0.1256, 0.3851, 0.0382], ["Si", 0.38, 0.1278, 0.0413], ["Si", 0.1323, 0.8781, 0.0464], ["Si", 0.3767, 0.6227, 0.0412], ["Si", 0.621, 0.3713, 0.0393], ["Si", 0.8806, 0.1248, 0.0402], ["Si", 0.6356, 0.8711, 0.0388], ["Si", 0.8591, 0.6227, 0.0424], ["Si", 0.9787, 0.2773, 0.9996], ["Si", 0.2793, 0.9752, 0.0041], ["Si", 0.9852, 0.7678, 0.0116], ["Si", 0.273, 0.4889, 0.995], ["Si", 0.4749, 0.2707, 0.9959], ["Si", 0.7965, 0.9673, 0.9989], ["Si", 0.4809, 0.7663, 0.0007], ["Si", 0.7617, 0.4743, 0.9966], ["N", 0.5238, 0.2276, 0.9485], ["O", 0.2299, 0.8461, 0.547], ["O", 0.7271, 0.6109, 0.5291], ["N", 0.9122, 0.7798, 0.6271], ["O", 0.1328, 0.1411, 0.4195], ["O", 0.8463, 0.8456, 0.4265], ["Si", 0.7576, 0.7734, 0.6272], ["Hf", 0.3766, 0.9444, 0.5114], ["Si", 0.8591, 0.96, 0.7344], ["O", 0.6519, 0.6731, 0.8933], ["N", 0.9851, 0.0157, 0.7648], ["O", 0.4072, 0.3623, 0.694], ["N", 0.9786, 0.9971, 0.4703], ["Si", 0.0945, 0.1279, 0.7563], ["O", 0.0986, 0.4145, 0.8077], ["O", 0.8692, 0.3732, 0.9844], ["O", 0.4409, 0.1633, 0.6297], ["Si", 0.1822, 0.7817, 0.8703], ["O", 0.5642, 0.2431, 0.8658], ["Hf", 0.6403, 0.2076, 0.5041], ["N", 0.1281, 0.9029, 0.8361], ["N", 0.5726, 0.855, 0.8332], ["Hf", 0.7585, 0.7724, 0.8573], ["O", 0.4829, 0.9668, 0.5599], ["N", 0.1036, 0.7825, 0.9176], ["Si", 0.4593, 0.9025, 0.8679], ["N", 0.4456, 0.6119, 0.8044], ["O", 0.9963, 0.3181, 0.8698], ["Si", 0.6868, 0.7229, 0.4987], ["O", 0.0343, 0.262, 0.7504], ["Si", 0.0328, 0.6551, 0.6279], ["O", 0.2092, 0.1062, 0.7194], ["N", 0.2148, 0.123, 0.7944], ["O", 0.0507, 0.2205, 0.9603], ["O", 0.8827, 0.1751, 0.6062], ["O", 0.6889, 0.5177, 0.9551], ["Hf", 0.9096, 0.9944, 0.6032], ["N", 0.8627, 0.6027, 0.8442], ["Hf", 0.4764, 0.4358, 0.5269], ["N", 0.2266, 0.2052, 0.9013], ["O", 0.7004, 0.7974, 0.6746], ["N", 0.4484, 0.1181, 0.7278], ["Si", 0.8933, 0.2073, 0.8628], ["O", 0.2352, 0.2739, 0.4689], ["Si", 0.7839, 0.2745, 0.5871], ["O", 0.6242, 0.2814, 0.7092], ["Si", 0.6421, 0.4998, 0.6165], ["N", 0.6731, 0.1738, 0.5675], ["O", 0.3652, 0.0156, 0.8508], ["O", 0.2358, 0.5594, 0.9511], ["Si", 0.5666, 0.5341, 0.787], ["O", 0.7043, 0.6403, 0.6143], ["N", 0.3233, 0.7848, 0.4709], ["N", 0.4507, 0.5381, 0.4717], ["O", 0.0014, 0.9301, 0.5572], ["O", 0.9088, 0.5091, 0.4976], ["Si", 0.8984, 0.8685, 0.4732], ["O", 0.4643, 0.2487, 0.4984], ["O", 0.8857, 0.3713, 0.4267], ["Hf", 0.4161, 0.3243, 0.9067], ["Hf", 0.5688, 0.0493, 0.6025], ["O", 0.7174, 0.0303, 0.9631], ["Hf", 0.7173, 0.6735, 0.7254], ["O", 0.5327, 0.968, 0.9047], ["N", 0.6509, 0.4331, 0.8159], ["N", 0.0062, 0.5148, 0.6439], ["Hf", 0.6374, 0.1114, 0.9182], ["O", 0.317, 0.3488, 0.5417], ["O", 0.3653, 0.374, 0.9776], ["Si", 0.3124, 0.2386, 0.5085], ["Si", 0.1074, 0.637, 0.9412], ["O", 0.0646, 0.4937, 0.7296], ["Si", 0.0018, 0.5714, 0.6918], ["Hf", 0.02, 0.5186, 0.8607], ["Si", 0.1364, 0.1237, 0.9349], ["O", 0.5236, 0.6934, 0.9598], ["N", 0.1691, 0.6306, 0.8558], ["N", 0.0898, 0.9415, 0.6286], ["Hf", 0.1747, 0.264, 0.8472], ["O", 0.9262, 0.9564, 0.6877], ["O", 0.3621, 0.3678, 0.4158], ["Si", 0.1157, 0.8667, 0.5826], ["O", 0.0628, 0.663, 0.987], ["Hf", 0.3576, 0.2003, 0.6786], ["Si", 0.7839, 0.4692, 0.5211], ["Si", 0.0185, 0.4063, 0.7662], ["Si", 0.0171, 0.6033, 0.4858], ["Si", 0.4159, 0.6769, 0.4912], ["O", 0.8199, 0.8206, 0.7443], ["N", 0.1272, 0.7073, 0.59], ["O", 0.5625, 0.8213, 0.7327], ["O", 0.8656, 0.8937, 0.8232], ["Si", 0.549, 0.4141, 0.7012], ["O", 0.6939, 0.6742, 0.4513], ["O", 0.8616, 0.8461, 0.9004], ["N", 0.3305, 0.9239, 0.7759], ["O", 0.8095, 0.161, 0.8992], ["O", 0.8771, 0.4435, 0.7787], ["N", 0.4721, 0.5037, 0.9051], ["Si", 0.623, 0.9166, 0.6983], ["O", 0.6046, 0.1966, 0.7855], ["O", 0.8446, 0.3717, 0.5543], ["Hf", 0.3581, 0.5846, 0.8592], ["O", 0.8577, 0.5888, 0.7071], ["O", 0.7275, 0.3764, 0.6191], ["Si", 0.2563, 0.9788, 0.8194], ["N", 0.0715, 0.7167, 0.6806], ["O", 0.7384, 0.1878, 0.4543], ["O", 0.0621, 0.5516, 0.442], ["N", 0.6575, 0.3879, 0.5062], ["O", 0.5494, 0.9715, 0.6609], ["O", 0.3554, 0.639, 0.5382], ["O", 0.5805, 0.4962, 0.6613], ["O", 0.7716, 0.8468, 0.5025], ["O", 0.7944, 0.2487, 0.8284], ["Si", 0.2133, 0.6851, 0.5469], ["O", 0.6976, 0.637, 0.7891], ["Si", 0.7863, 0.5186, 0.81], ["Si", 0.6477, 0.2779, 0.8254], ["O", 0.2864, 0.0969, 0.5208], ["O", 0.7287, 0.9108, 0.6054], ["Si", 0.5839, 0.5931, 0.9283], ["O", 0.9764, 0.7443, 0.4848], ["N", 0.7075, 0.0319, 0.7248], ["O", 0.48, 0.0012, 0.4644], ["O", 0.5404, 0.7547, 0.5069], ["O", 0.9902, 0.1099, 0.8403], ["O", 0.3776, 0.8708, 0.9882], ["Si", 0.979, 0.8842, 0.9286], ["Hf", 0.4722, 0.7957, 0.7874], ["N", 0.5796, 0.5213, 0.7364], ["N", 0.9178, 0.8754, 0.9786], ["N", 0.346, 0.7864, 0.8687], ["O", 0.2242, 0.0433, 0.9643], ["Si", 0.3253, 0.0633, 0.7537], ["O", 0.036, 0.0205, 0.9179], ["O", 0.5435, 0.4891, 0.5803], ["Si", 0.0139, 0.8511, 0.6646], ["Si", 0.6051, 0.1571, 0.7375], ["Si", 0.9881, 0.9694, 0.8183], ["O", 0.0155, 0.5403, 0.9197], ["O", 0.1346, 0.6019, 0.5162], ["O", 0.3072, 0.3894, 0.8541]]}, "definitions": "The barrier for holes is the channel's valence edge less the insulator's, and that for electrons is the insulator's conduction edge less the channel's. By our own rule, the glass's valence edge passes over one filled level for every 20 anions, which in oxides usually puts it 0.2 to 0.7 eV under the highest, and with nitrogen can put it further. Its conduction edge passes over up to as many empty levels that are spread over fewer than ten atoms.", "run_times": ["r²SCAN and HSE06 on the channel's crystal in our DFT code (8 atoms): 26 s on 16 vCPUs (Intel Xeon).", "melt, quench and vibrations of the glass with PET-MAD, 6 runs (118 atoms): 1,035 to 2,835 s each on 4 vCPUs (AMD EPYC, Intel Xeon).", "r²SCAN relaxation of the glass in our DFT code, 6 runs (118 atoms): 209 to 656 s each on 16 vCPUs (AMD EPYC, Intel Xeon).", "levels of the glass in our DFT code, once with HSE06 and twice with dielectric-dependent PBE0, 6 runs (118 atoms): 405 to 1,220 s each on 16 vCPUs (AMD EPYC, Intel Xeon).", "melt and quench of the insulator on the channel with PET-MAD, 10 runs (231 atoms): 681 to 1,693 s each on 16 vCPUs (AMD EPYC, Intel Xeon).", "r²SCAN relaxation of the stack in our DFT code, 10 runs (231 atoms): 125 to 315 s each on 16 vCPUs (AMD EPYC, Intel Xeon)."]}